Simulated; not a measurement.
{"formula": "Rb2SrMnI6", "space_group": "R-3", "property": "Bader charges", "method": {"name": "r²SCAN+U+rVV10 (U = 1.7 eV on Mn), with Bader's analysis of the density", "program": "our DFT code", "known_error": "In our tests on over 100 crystals, our DFT code's and VASP's mean charges of an element differed by 0.01 e in the median, and by about 0.3 e at most, in perchlorates, where our DFT code's match a calculation with all the electrons."}, "notes": ["A Bader charge is not an oxidation state: in a salt it's usually smaller, and in an alloy it also counts how the atoms share the space.", "Our own script averages the atoms' charges, and gives any maximum of the density on a bond between two like atoms of a non-metal or metalloid to those atoms.", "The values leave out spin–orbit coupling.", "The remaining notes are on the crystal's structure and ground state.", "In our tests on five chlorides and bromides, the gap in r²SCAN with a U was up to 1.5 eV too narrow.", "With spin–orbit coupling a gap in r²SCAN+U+rVV10 is usually too narrow, so it needn't be nearer the real one than the gap without.", "r²SCAN+U+rVV10 can choose the wrong magnetic order, or give one to a crystal that really has none."], "caution": "The crystal's structure or ground state is in some doubt; see the notes after the results.", "values": {"mean_charges_e": {"Rb": 0.85, "Sr": 1.53, "Mn": 1.25, "I": -0.75}, "mean_basin_volumes_Å3": {"Rb": 32.5, "Sr": 20.2, "Mn": 13.6, "I": 54.8}}, "structure": {"cell": {"a": 8.592, "c": 20.07}, "sites": [["Rb", "6c", 0, 0, 0.2634], ["Sr", "3a", 0, 0, 0], ["Mn", "3b", 0, 0, 0.5], ["I", "18f", 0.0232, 0.4316, 0.2483]], "relaxed_in": "r²SCAN+U+rVV10 (U = 1.7 eV on Mn)", "starting_structure": "a calculated one from the Alexandria database"}, "ground_state": {"method": "r²SCAN+U+rVV10", "program": "our DFT code", "energy_above_hull_meV_per_atom": 43, "magnetic_order": "antiferromagnetic"}, "notes_on_the_results": {"notes": ["The remaining notes are on the crystal's structure and ground state.", "The spins lie 8.3 Å or more apart and hardly couple, so they would be paramagnetic at all but the lowest temperatures.", "The ground state's band edges weren't searched for again with spin–orbit coupling, so its gap with that may be too wide."]}, "run_times": {"this_property": ["Our DFT code, r²SCAN+U+rVV10 single point with Bader charges (20 atoms, 49 k-points, spin-polarised): 36 s on 16 vCPUs (AMD EPYC)."]}}